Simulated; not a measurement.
{"series": "infrared bands: on Si(100)-(2×1), with one OH and one H on each dimer, and every OH on the same side of the row: MoO₂Cl₂ loses one Cl after another, the first as it arrives from the gas", "what_changes": "the number of ligands already lost", "about": "These values are gathered from the members' own records, and the series may have further members that aren't given here. A pair of members is compared in the methods that have both. The methods disagree on it if two put it in opposite orders, each by more than any stated margin, and it's otherwise too close to tell if one is within that margin. Signs are counted likewise. A percentage is null where the mean size is within the margin. Agreement between methods doesn't show that they're right.", "quantities": [{"quantity": "the harmonic wavenumber of the highest heavy-atom stretch of O on M, after the step, in cm⁻¹", "methods_and_checks": ["Plane-wave PAW DFT on slabs in VASP 6.6.1, with each method's force constants at its own minimum, for the atoms around the named group alone. In the quantity's name, M stands for an added group's central atom, A for one of the face's own atoms other than C, N, O or a chalcogen, and Hal for a halogen. A mean is over r²SCAN+rVV10's modes of that motion, by our code's assignment, whatever their phase or intensity, so neither it nor a highest mode need be where a member's band peaks. The other methods' modes are matched to those. Anharmonicity, which these values lack, lowers a stretch of H by about 4%, or more if it's hydrogen-bonded. Against 31 measured bands of groups on semiconductors, r²SCAN+rVV10's wavenumbers (with anharmonicity for stretches of H, and otherwise harmonic) are a median 0.6% off, or 12 cm⁻¹, with 12 too high. 30 are within 6%, and the worst is 7% off. Of 23 differences of 20 cm⁻¹ or more between like bands, 23 have the right sign, and their median error is 30%. That passed our marks, which were a median of 2.5%, nine in ten within 6%, four signs in five, and differences to 50%."], "members": [{"member": "0", "note": "Here it's the highest heavy-atom stretch of O on Mo.", "r²SCAN+rVV10": 1014.0, "rev-vdW-DF2": 976.0, "PBEsol": 994.0}, {"member": "1", "note": "Here it's the highest heavy-atom stretch of O on Mo.", "r²SCAN+rVV10": 1018.0, "rev-vdW-DF2": 984.0, "PBEsol": 1000.0}], "agreement": {"margin": 10.0, "all methods": {"on_each_member's_sign": {"agree": 2, "disagree": 0}, "on_each_pair's_order": {"agree": 0, "disagree": 0, "too_close_to_tell": 1}}, "rev-vdW-DF2 against r²SCAN+rVV10": {"on_each_member's_sign": {"agree": 2, "disagree": 0}, "on_each_pair's_order": {"agree": 0, "disagree": 0, "too_close_to_tell": 1}, "mean_difference": -36.0, "mean_absolute_difference_as_percent_of_the_mean_size": 3.5, "mean_absolute_difference_in_changes_between_members_as_percent_of_their_mean_size": null}, "PBEsol against r²SCAN+rVV10": {"on_each_member's_sign": {"agree": 2, "disagree": 0}, "on_each_pair's_order": {"agree": 0, "disagree": 0, "too_close_to_tell": 1}, "mean_difference": -19.0, "mean_absolute_difference_as_percent_of_the_mean_size": 1.9, "mean_absolute_difference_in_changes_between_members_as_percent_of_their_mean_size": null}}}]}